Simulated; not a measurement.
{"material": "amorphous Ti₀.₈Y₀.₂O₁.₉ on InGaP₂", "family": "amorphous insulators on silicon, germanium and other cubic channels", "design": {"channel": "InGaP2", "host": "Ti", "guest": "Y", "share": 0.2, "nitrogen": 0}, "what": "one periodic stack of amorphous Ti₀.₈Y₀.₂O₁.₉ and InGaP₂(001), with two interfaces", "formula": "Ga24In24Ti40Y10O107P40", "method": "A stack is periodic, with two abrupt interfaces on InGaP₂(001), and has no native oxide, interlayer, hydrogen or fixed charge. Both of the channel's faces end in Ga and In. The insulator has just enough extra anions to take the electrons of the faces' cut bonds. The channel is an unstrained, ordered cell of eight atoms, and not a random alloy. The insulator was melted and quenched between the faces by the learned potential PET-MAD, with every mass set to 25 u, under restraints that keep the channel whole, its back bonds free of anions, the anions apart and the film unpolarised. Then r²SCAN relaxed it for up to about eight steps at one k-point, with the channel's inner planes held, and lined up the two sides by the potentials at their atoms. The insulator's edges are medians over 6 cells of the glass alone, which PET-MAD quenched and r²SCAN relaxed. They are from PBE0 with 1/ε∞ of exact exchange, in one snapshot of PET-MAD's zero-point and 300 K vibrations. The channel's edges are HSE06's at r²SCAN's lattice, with the valence edge raised as spin–orbit coupling raises r²SCAN's. The code is our DFT code, but for the channel's lattice and spin–orbit shift and the glass's ε∞, which are VASP's.", "check_against_measurements": {"summary": "This method failed its check, against internal photoemission from one group on 12 channels and photoemission from seven groups on silicon. Between channels, a change in the insulator's conduction edge over the channel's valence edge was 0.68 eV off (root mean square), where 0.5 was allowed and predicting no change gives 0.70. A change of insulator was 0.69 eV off for electrons, against 0.64, and 0.87 for holes, against 0.92. Without silica, both were about twice as far off as predicting no change. Against internal photoemission, the conduction edges of insulators other than silica lay 0.5 eV too low on silicon, on average, and 0.5 eV too high on germanium. Barriers for holes were 0.7 eV too high on average, and Al₂O₃'s and HfO₂'s on silicon 0.9 to 2.3 eV too high. Nine of the alloy channels weren't compared, SiGe among them. The channel's gap, which the barrier for electrons subtracts, is unchecked, as are the density, the permittivity and the bonds.", "properties": {}}, "caveats": ["The potential feels no long-range field, and it sets where the ions near the interface end up, and so the interface's dipole. Melting eight pairs again in r²SCAN moved their mean barriers by up to 0.7 eV, and the standard errors leave that out.", "A stack has a gap if r²SCAN gives it over 0.3 eV at its one k-point. The others are averaged in, and the mean is unsound if they are the majority.", "By our own rule, a cell is partly crystallised if its cations' strongest Bragg peak is over half a perfect crystal's. Glassy ones have 0.15 to 0.4 of it, and some lie between.", "The hybrid's gaps of these glasses can miss those of real films by about 2 eV either way. Silica's is 9.9 eV against a measured 8.9 (Afanas'ev and Stesmans, 2000)."], "this_stack": {"electron_barrier_ev": 0.759, "hole_barrier_ev": 2.424, "r2scan_gap_at_one_k_point_ev": 1.812}, "mean_of_all_stacks": {"electron_barrier_ev": 0.818, "hole_barrier_ev": 2.365, "percent_with_a_gap": 100.0}, "partly_crystallised": false, "strongest_bragg_peak_of_the_cations": 0.199, "mean_atom_of_the_channel_faces": {"bonds_to_insulator_anions": 2.25, "bonds_to_insulator_cations": 0.25, "bonds_along_the_face": 0.0, "share_with_under_four_bonds": 0.0}, "largest_force_left_ev_angstrom": 0.458, "quench_ps": 13.8, "structure_from_learned_potential": {"lattice_angstrom": [[11.355, 0.0, 0.0], [0.0, 11.355, 0.0], [0.0, 0.0, 32.847]], "sites_fractional": [["Ga", 0.9972, 0.9894, 0.421], ["In", 0.2403, 0.2255, 0.44], ["Ga", 0.989, 0.5198, 0.4337], ["In", 0.2542, 0.7207, 0.4423], ["Ga", 0.5079, 0.0122, 0.43], ["In", 0.7423, 0.227, 0.4354], ["Ga", 0.4963, 0.5013, 0.4301], ["In", 0.7631, 0.7743, 0.426], ["P", 0.1062, 0.3689, 0.3976], ["P", 0.381, 0.1294, 0.3893], ["P", 0.1283, 0.8587, 0.3907], ["P", 0.3807, 0.6226, 0.3882], ["P", 0.6162, 0.3676, 0.393], ["P", 0.8869, 0.1317, 0.3859], ["P", 0.6009, 0.871, 0.3859], ["P", 0.8812, 0.6296, 0.3861], ["Ga", 0.0026, 0.2541, 0.346], ["In", 0.2496, 0.9968, 0.3466], ["Ga", 0.0046, 0.7508, 0.3451], ["In", 0.2414, 0.4922, 0.3485], ["Ga", 0.4992, 0.2499, 0.3462], ["In", 0.7457, 0.9991, 0.3464], ["Ga", 0.4943, 0.7457, 0.3444], ["In", 0.7453, 0.4956, 0.3466], ["P", 0.1144, 0.125, 0.3025], ["P", 0.3856, 0.375, 0.3025], ["P", 0.1144, 0.625, 0.3025], ["P", 0.3856, 0.875, 0.3025], ["P", 0.6144, 0.125, 0.3025], ["P", 0.8856, 0.375, 0.3025], ["P", 0.6144, 0.625, 0.3025], ["P", 0.8856, 0.875, 0.3025], ["Ga", 0.0, 0.0, 0.2593], ["In", 0.25, 0.25, 0.2593], ["Ga", 0.0, 0.5, 0.2593], ["In", 0.25, 0.75, 0.2593], ["Ga", 0.5, 0.0, 0.2593], ["In", 0.75, 0.25, 0.2593], ["Ga", 0.5, 0.5, 0.2593], ["In", 0.75, 0.75, 0.2593], ["P", 0.1144, 0.375, 0.2161], ["P", 0.3856, 0.125, 0.2161], ["P", 0.1144, 0.875, 0.2161], ["P", 0.3856, 0.625, 0.2161], ["P", 0.6144, 0.375, 0.2161], ["P", 0.8856, 0.125, 0.2161], ["P", 0.6144, 0.875, 0.2161], ["P", 0.8856, 0.625, 0.2161], ["Ga", 0.0, 0.25, 0.1728], ["In", 0.25, 0.0, 0.1728], ["Ga", 0.0, 0.75, 0.1728], ["In", 0.25, 0.5, 0.1728], ["Ga", 0.5, 0.25, 0.1728], ["In", 0.75, 0.0, 0.1728], ["Ga", 0.5, 0.75, 0.1728], ["In", 0.75, 0.5, 0.1728], ["P", 0.1144, 0.125, 0.1296], ["P", 0.3856, 0.375, 0.1296], ["P", 0.1144, 0.625, 0.1296], ["P", 0.3856, 0.875, 0.1296], ["P", 0.6144, 0.125, 0.1296], ["P", 0.8856, 0.375, 0.1296], ["P", 0.6144, 0.625, 0.1296], ["P", 0.8856, 0.875, 0.1296], ["Ga", 0.9993, 0.9947, 0.0839], ["In", 0.2541, 0.2466, 0.085], ["Ga", 0.0049, 0.4974, 0.0856], ["In", 0.2508, 0.7459, 0.0851], ["Ga", 0.5007, 0.0008, 0.0868], ["In", 0.755, 0.2471, 0.0842], ["Ga", 0.4977, 0.4994, 0.087], ["In", 0.7526, 0.7547, 0.0844], ["P", 0.1324, 0.3857, 0.0426], ["P", 0.381, 0.1101, 0.0426], ["P", 0.1148, 0.8652, 0.0393], ["P", 0.3836, 0.6164, 0.0423], ["P", 0.6091, 0.3734, 0.0436], ["P", 0.8897, 0.1192, 0.038], ["P", 0.6225, 0.8923, 0.0419], ["P", 0.8909, 0.6223, 0.0417], ["Ga", 0.0237, 0.2513, 0.0043], ["In", 0.2513, 0.9778, 0.9923], ["Ga", 0.0263, 0.7185, 0.9953], ["In", 0.2755, 0.4862, 0.9872], ["Ga", 0.4986, 0.2374, 0.0019], ["In", 0.7251, 0.0377, 0.9902], ["Ga", 0.4989, 0.7577, 0.0076], ["In", 0.7202, 0.5301, 0.006], ["O", 0.9013, 0.7179, 0.7908], ["Ti", 0.1028, 0.0526, 0.5106], ["Ti", 0.6868, 0.2326, 0.5384], ["O", 0.1248, 0.9206, 0.6758], ["O", 0.536, 0.0217, 0.8924], ["O", 0.1057, 0.0786, 0.4551], ["O", 0.286, 0.7771, 0.5828], ["Ti", 0.2687, 0.1988, 0.8462], ["O", 0.0778, 0.4496, 0.5102], ["Ti", 0.146, 0.6931, 0.607], ["O", 0.3765, 0.4582, 0.8478], ["O", 0.1536, 0.1817, 0.9774], ["O", 0.0221, 0.3817, 0.678], ["Ti", 0.8557, 0.3971, 0.9285], ["Ti", 0.0875, 0.0055, 0.8978], ["O", 0.7705, 0.8563, 0.5573], ["Ti", 0.3228, 0.0704, 0.6216], ["O", 0.3511, 0.0648, 0.944], ["O", 0.8603, 0.9988, 0.6681], ["Ti", 0.6687, 0.3488, 0.657], ["O", 0.6522, 0.0708, 0.4437], ["O", 0.5204, 0.0505, 0.7905], ["Ti", 0.5269, 0.2331, 0.7764], ["Ti", 0.4475, 0.1097, 0.5209], ["O", 0.2471, 0.1594, 0.6802], ["Ti", 0.8649, 0.1838, 0.8613], ["O", 0.5888, 0.2883, 0.8312], ["Y", 0.9659, 0.9091, 0.8004], ["Ti", 0.8007, 0.5236, 0.5252], ["O", 0.2783, 0.369, 0.5534], ["Ti", 0.1618, 0.8425, 0.7241], ["O", 0.3266, 0.8627, 0.8876], ["O", 0.9055, 0.2935, 0.7467], ["O", 0.3724, 0.9393, 0.6421], ["O", 0.9178, 0.3291, 0.9717], ["O", 0.8723, 0.9139, 0.4457], ["O", 0.4772, 0.6199, 0.7082], ["Y", 0.582, 0.6042, 0.9192], ["O", 0.6315, 0.5729, 0.846], ["O", 0.2513, 0.643, 0.6464], ["O", 0.7255, 0.0975, 0.8507], ["Ti", 0.124, 0.3495, 0.5484], ["O", 0.9004, 0.5486, 0.732], ["Ti", 0.1175, 0.2543, 0.6496], ["O", 0.1026, 0.6165, 0.4548], ["O", 0.0213, 0.1429, 0.6804], ["O", 0.1194, 0.5187, 0.7622], ["O", 0.6124, 0.0796, 0.5309], ["O", 0.9509, 0.119, 0.8081], ["O", 0.5077, 0.8298, 0.5474], ["O", 0.1424, 0.5916, 0.5662], ["O", 0.0771, 0.8984, 0.8554], ["Ti", 0.666, 0.9236, 0.8911], ["Ti", 0.1424, 0.0978, 0.7227], ["Ti", 0.4026, 0.3787, 0.5183], ["O", 0.668, 0.8154, 0.4798], ["O", 0.4016, 0.8492, 0.9736], ["O", 0.5208, 0.2735, 0.532], ["O", 0.1022, 0.2009, 0.5292], ["Ti", 0.3679, 0.4219, 0.9042], ["O", 0.313, 0.7828, 0.7161], ["O", 0.1783, 0.1461, 0.8929], ["Ti", 0.5619, 0.7093, 0.4976], ["O", 0.2408, 0.3598, 0.6527], ["Ti", 0.5772, 0.557, 0.5814], ["O", 0.4704, 0.2323, 0.7248], ["O", 0.9637, 0.9718, 0.521], ["O", 0.151, 0.6438, 0.877], ["Ti", 0.3749, 0.2749, 0.6783], ["O", 0.2249, 0.3815, 0.9267], ["O", 0.0353, 0.9846, 0.7435], ["O", 0.6737, 0.6347, 0.5423], ["O", 0.821, 0.4228, 0.6519], ["O", 0.2058, 0.7305, 0.5067], ["Ti", 0.6255, 0.8324, 0.5834], ["O", 0.9473, 0.0901, 0.8937], ["O", 0.3928, 0.4365, 0.4669], ["Ti", 0.0797, 0.6217, 0.5142], ["O", 0.1325, 0.2237, 0.7527], ["Ti", 0.9523, 0.4601, 0.6203], ["O", 0.3726, 0.224, 0.7991], ["O", 0.2663, 0.9997, 0.7419], ["O", 0.9696, 0.728, 0.9425], ["O", 0.3783, 0.2454, 0.8871], ["O", 0.0336, 0.5865, 0.6365], ["O", 0.3352, 0.4298, 0.7206], ["O", 0.2204, 0.9533, 0.5232], ["Ti", 0.009, 0.262, 0.7948], ["O", 0.5729, 0.7399, 0.768], ["O", 0.5034, 0.3913, 0.668], ["O", 0.4351, 0.0009, 0.4803], ["O", 0.4287, 0.1893, 0.6368], ["O", 0.6059, 0.6594, 0.9819], ["O", 0.0415, 0.8351, 0.6048], ["O", 0.7274, 0.1942, 0.667], ["Y", 0.2834, 0.4287, 0.7873], ["Ti", 0.6832, 0.0341, 0.7995], ["Ti", 0.4183, 0.7231, 0.7594], ["O", 0.8838, 0.5364, 0.4781], ["Y", 0.8435, 0.1084, 0.7237], ["O", 0.3962, 0.5527, 0.9344], ["O", 0.925, 0.3214, 0.8361], ["O", 0.7906, 0.963, 0.7672], ["Ti", 0.0203, 0.6451, 0.7593], ["O", 0.6102, 0.17, 0.9674], ["O", 0.7463, 0.1953, 0.5874], ["Y", 0.7574, 0.9885, 0.4964], ["O", 0.1188, 0.7865, 0.7792], ["O", 0.7197, 0.8738, 0.839], ["Y", 0.4003, 0.7542, 0.654], ["O", 0.1622, 0.3024, 0.8245], ["O", 0.7798, 0.2769, 0.8988], ["O", 0.5425, 0.4113, 0.8963], ["O", 0.3742, 0.0647, 0.5678], ["O", 0.6874, 0.4117, 0.7098], ["Ti", 0.5408, 0.4402, 0.8374], ["O", 0.9652, 0.4903, 0.9065], ["O", 0.3903, 0.3131, 0.9677], ["O", 0.6343, 0.4327, 0.6071], ["O", 0.3389, 0.2197, 0.4933], ["O", 0.3727, 0.8538, 0.7946], ["O", 0.0503, 0.3339, 0.6012], ["Ti", 0.0198, 0.9989, 0.6413], ["O", 0.4649, 0.5197, 0.5463], ["Ti", 0.7662, 0.0686, 0.6256], ["O", 0.3398, 0.623, 0.79], ["O", 0.4096, 0.7515, 0.4843], ["O", 0.078, 0.703, 0.7105], ["O", 0.8888, 0.5004, 0.5714], ["O", 0.7909, 0.1898, 0.4963], ["Y", 0.1665, 0.5175, 0.6895], ["O", 0.9061, 0.0158, 0.5973], ["Ti", 0.8673, 0.413, 0.7107], ["O", 0.1417, 0.1008, 0.6165], ["Ti", 0.3206, 0.8274, 0.5325], ["Ti", 0.0618, 0.6137, 0.9202], ["O", 0.2605, 0.0429, 0.8286], ["O", 0.5936, 0.5989, 0.4601], ["O", 0.1263, 0.9451, 0.9441], ["Ti", 0.9341, 0.8625, 0.5616], ["O", 0.717, 0.3959, 0.5226], ["O", 0.5094, 0.421, 0.7761], ["Y", 0.7131, 0.709, 0.8067], ["Y", 0.5881, 0.2128, 0.8976], ["Ti", 0.4258, 0.9185, 0.9214], ["O", 0.7514, 0.9633, 0.9337], ["O", 0.9637, 0.7234, 0.533], ["Ti", 0.4991, 0.4679, 0.7189], ["O", 0.6895, 0.1681, 0.7674], ["O", 0.737, 0.4967, 0.9434], ["O", 0.5632, 0.7003, 0.6141], ["O", 0.1385, 0.6059, 0.9719], ["Y", 0.2296, 0.7739, 0.8394], ["Ti", 0.3584, 0.0101, 0.7876], ["O", 0.5668, 0.8043, 0.908], ["O", 0.6475, 0.9603, 0.6166], ["Ti", 0.2661, 0.2096, 0.9394]]}, "structure_after_r2scan": {"lattice_angstrom": [[11.355, 0.0, 0.0], [0.0, 11.355, 0.0], [0.0, 0.0, 32.847]], "sites_fractional": [["Ga", 0.0016, 0.9937, 0.4217], ["In", 0.2449, 0.2255, 0.4391], ["Ga", 0.9907, 0.5109, 0.4351], ["In", 0.2519, 0.7243, 0.4403], ["Ga", 0.5161, 0.0101, 0.4295], ["In", 0.7425, 0.2313, 0.4343], ["Ga", 0.4998, 0.5072, 0.4295], ["In", 0.7721, 0.7795, 0.4254], ["P", 0.1091, 0.3665, 0.3974], ["P", 0.3864, 0.1287, 0.3895], ["P", 0.1285, 0.861, 0.3904], ["P", 0.3822, 0.6263, 0.3878], ["P", 0.6156, 0.37, 0.3923], ["P", 0.8888, 0.1337, 0.3863], ["P", 0.6065, 0.8702, 0.3855], ["P", 0.8861, 0.6283, 0.3873], ["Ga", 0.0038, 0.2547, 0.3456], ["In", 0.2516, 0.9987, 0.3465], ["Ga", 0.0046, 0.7504, 0.3451], ["In", 0.2425, 0.4929, 0.3486], ["Ga", 0.5003, 0.2508, 0.3457], ["In", 0.7483, 0.0013, 0.3459], ["Ga", 0.4962, 0.7473, 0.3437], ["In", 0.7475, 0.4984, 0.3467], ["P", 0.1144, 0.125, 0.3025], ["P", 0.3856, 0.375, 0.3025], ["P", 0.1144, 0.625, 0.3025], ["P", 0.3856, 0.875, 0.3025], ["P", 0.6144, 0.125, 0.3025], ["P", 0.8856, 0.375, 0.3025], ["P", 0.6144, 0.625, 0.3025], ["P", 0.8856, 0.875, 0.3025], ["Ga", 0.0, 0.0, 0.2593], ["In", 0.25, 0.25, 0.2593], ["Ga", 0.0, 0.5, 0.2593], ["In", 0.25, 0.75, 0.2593], ["Ga", 0.5, 0.0, 0.2593], ["In", 0.75, 0.25, 0.2593], ["Ga", 0.5, 0.5, 0.2593], ["In", 0.75, 0.75, 0.2593], ["P", 0.1144, 0.375, 0.2161], ["P", 0.3856, 0.125, 0.2161], ["P", 0.1144, 0.875, 0.2161], ["P", 0.3856, 0.625, 0.2161], ["P", 0.6144, 0.375, 0.2161], ["P", 0.8856, 0.125, 0.2161], ["P", 0.6144, 0.875, 0.2161], ["P", 0.8856, 0.625, 0.2161], ["Ga", 0.0, 0.25, 0.1728], ["In", 0.25, 0.0, 0.1728], ["Ga", 0.0, 0.75, 0.1728], ["In", 0.25, 0.5, 0.1728], ["Ga", 0.5, 0.25, 0.1728], ["In", 0.75, 0.0, 0.1728], ["Ga", 0.5, 0.75, 0.1728], ["In", 0.75, 0.5, 0.1728], ["P", 0.1144, 0.125, 0.1296], ["P", 0.3856, 0.375, 0.1296], ["P", 0.1144, 0.625, 0.1296], ["P", 0.3856, 0.875, 0.1296], ["P", 0.6144, 0.125, 0.1296], ["P", 0.8856, 0.375, 0.1296], ["P", 0.6144, 0.625, 0.1296], ["P", 0.8856, 0.875, 0.1296], ["Ga", 0.998, 0.9976, 0.0849], ["In", 0.2521, 0.2493, 0.0852], ["Ga", 0.0022, 0.4997, 0.0863], ["In", 0.2478, 0.7484, 0.086], ["Ga", 0.4996, 0.0021, 0.0871], ["In", 0.7536, 0.2481, 0.0842], ["Ga", 0.4965, 0.4991, 0.0873], ["In", 0.7508, 0.755, 0.0856], ["P", 0.1283, 0.3897, 0.043], ["P", 0.3779, 0.1107, 0.043], ["P", 0.1085, 0.8667, 0.0413], ["P", 0.3791, 0.6174, 0.0437], ["P", 0.6062, 0.3734, 0.0437], ["P", 0.8909, 0.1217, 0.0387], ["P", 0.6223, 0.8917, 0.0431], ["P", 0.8866, 0.6237, 0.0427], ["Ga", 0.0211, 0.2554, 0.0042], ["In", 0.241, 0.9811, 0.9944], ["Ga", 0.0122, 0.7296, 0.9967], ["In", 0.256, 0.5066, 0.9886], ["Ga", 0.5019, 0.2317, 0.0029], ["In", 0.7325, 0.0304, 0.992], ["Ga", 0.4956, 0.7585, 0.0103], ["In", 0.7157, 0.5329, 0.0071], ["O", 0.8994, 0.7275, 0.7925], ["Ti", 0.114, 0.056, 0.5106], ["Ti", 0.6953, 0.2384, 0.5404], ["O", 0.1074, 0.9223, 0.682], ["O", 0.5321, 0.0252, 0.8986], ["O", 0.1121, 0.082, 0.4554], ["O", 0.3057, 0.7671, 0.5791], ["Ti", 0.2551, 0.1856, 0.8497], ["O", 0.0851, 0.4491, 0.5057], ["Ti", 0.1652, 0.6867, 0.6025], ["O", 0.3644, 0.4594, 0.8497], ["O", 0.1549, 0.1815, 0.9803], ["O", 0.0412, 0.3839, 0.6788], ["Ti", 0.8487, 0.4042, 0.9292], ["Ti", 0.0562, 0.0172, 0.9051], ["O", 0.7879, 0.8603, 0.554], ["Ti", 0.3327, 0.0691, 0.6176], ["O", 0.3451, 0.0599, 0.9465], ["O", 0.8607, 0.0105, 0.6714], ["Ti", 0.6767, 0.35, 0.6648], ["O", 0.655, 0.0761, 0.4463], ["O", 0.5102, 0.0401, 0.796], ["Ti", 0.5164, 0.2255, 0.7805], ["Ti", 0.4608, 0.1135, 0.5187], ["O", 0.2401, 0.1873, 0.6904], ["Ti", 0.8471, 0.191, 0.8671], ["O", 0.568, 0.2827, 0.8369], ["Y", 0.9538, 0.9258, 0.8002], ["Ti", 0.8154, 0.5425, 0.5263], ["O", 0.2845, 0.3692, 0.5518], ["Ti", 0.1815, 0.8468, 0.7246], ["O", 0.3248, 0.8557, 0.8924], ["O", 0.9102, 0.2913, 0.7505], ["O", 0.372, 0.9354, 0.6385], ["O", 0.9149, 0.3366, 0.972], ["O", 0.8793, 0.9179, 0.4475], ["O", 0.4768, 0.6339, 0.7044], ["Y", 0.5739, 0.6081, 0.9205], ["O", 0.6209, 0.573, 0.8454], ["O", 0.2655, 0.6482, 0.6455], ["O", 0.7185, 0.0918, 0.8556], ["Ti", 0.1299, 0.356, 0.5468], ["O", 0.9344, 0.5489, 0.7324], ["Ti", 0.1359, 0.2643, 0.6497], ["O", 0.1011, 0.6173, 0.4537], ["O", 0.023, 0.1577, 0.6795], ["O", 0.121, 0.5467, 0.7858], ["O", 0.6226, 0.0864, 0.5326], ["O", 0.9456, 0.1231, 0.8214], ["O", 0.5213, 0.8295, 0.5467], ["O", 0.1566, 0.5799, 0.5631], ["O", 0.0475, 0.9191, 0.8601], ["Ti", 0.6614, 0.9283, 0.8936], ["Ti", 0.1284, 0.1287, 0.7298], ["Ti", 0.407, 0.3781, 0.5157], ["O", 0.6731, 0.824, 0.4783], ["O", 0.3964, 0.8495, 0.9774], ["O", 0.5336, 0.2792, 0.5272], ["O", 0.1105, 0.204, 0.5302], ["Ti", 0.3625, 0.4235, 0.9078], ["O", 0.3327, 0.8066, 0.7124], ["O", 0.1692, 0.1357, 0.8975], ["Ti", 0.5713, 0.715, 0.4963], ["O", 0.2597, 0.3668, 0.6498], ["Ti", 0.6042, 0.5277, 0.5761], ["O", 0.4548, 0.2089, 0.7301], ["O", 0.9763, 0.9742, 0.5214], ["O", 0.1269, 0.6739, 0.8783], ["Ti", 0.3819, 0.2742, 0.6826], ["O", 0.2265, 0.3814, 0.9362], ["O", 0.0002, 0.0462, 0.7488], ["O", 0.6883, 0.6522, 0.5405], ["O", 0.8358, 0.4177, 0.6527], ["O", 0.2087, 0.7355, 0.5048], ["Ti", 0.6436, 0.8106, 0.5799], ["O", 0.9287, 0.1207, 0.9065], ["O", 0.3941, 0.4444, 0.4663], ["Ti", 0.0905, 0.6205, 0.5122], ["O", 0.1344, 0.2572, 0.7605], ["Ti", 0.9617, 0.461, 0.6202], ["O", 0.3548, 0.2072, 0.8031], ["O", 0.2401, 0.0108, 0.7466], ["O", 0.9455, 0.7389, 0.9451], ["O", 0.3602, 0.2443, 0.8871], ["O", 0.0486, 0.5865, 0.6356], ["O", 0.3129, 0.4287, 0.7241], ["O", 0.2303, 0.9557, 0.5238], ["Ti", 0.997, 0.2628, 0.8023], ["O", 0.5815, 0.758, 0.7666], ["O", 0.5124, 0.3885, 0.6856], ["O", 0.4438, 0.9995, 0.4806], ["O", 0.4283, 0.1827, 0.6413], ["O", 0.5976, 0.6584, 0.9834], ["O", 0.0612, 0.8134, 0.5963], ["O", 0.7188, 0.192, 0.6667], ["Y", 0.2617, 0.4144, 0.7919], ["Ti", 0.6723, 0.0284, 0.8045], ["Ti", 0.4314, 0.7322, 0.7551], ["O", 0.8752, 0.513, 0.477], ["Y", 0.8237, 0.1209, 0.7263], ["O", 0.385, 0.5572, 0.9364], ["O", 0.9052, 0.3299, 0.8391], ["O", 0.7799, 0.9695, 0.7696], ["Ti", 0.028, 0.6558, 0.765], ["O", 0.6183, 0.1618, 0.9716], ["O", 0.7637, 0.1816, 0.5864], ["Y", 0.7644, 0.9934, 0.4971], ["O", 0.1097, 0.8182, 0.7784], ["O", 0.7061, 0.8741, 0.8402], ["Y", 0.4198, 0.7518, 0.6487], ["O", 0.1472, 0.2949, 0.8338], ["O", 0.7583, 0.2899, 0.9013], ["O", 0.5316, 0.4189, 0.8981], ["O", 0.3895, 0.0664, 0.5655], ["O", 0.7259, 0.4009, 0.7152], ["Ti", 0.5286, 0.4384, 0.8388], ["O", 0.9562, 0.5004, 0.9065], ["O", 0.4185, 0.2912, 0.958], ["O", 0.6223, 0.424, 0.6167], ["O", 0.3481, 0.2217, 0.492], ["O", 0.3553, 0.8452, 0.7929], ["O", 0.0607, 0.3398, 0.6005], ["Ti", 0.0203, 0.017, 0.6477], ["O", 0.4788, 0.5115, 0.5458], ["Ti", 0.7715, 0.0582, 0.625], ["O", 0.385, 0.5936, 0.7746], ["O", 0.4162, 0.7543, 0.4836], ["O", 0.1142, 0.6962, 0.7167], ["O", 0.9046, 0.511, 0.5716], ["O", 0.7909, 0.2119, 0.4973], ["Y", 0.1724, 0.5283, 0.6863], ["O", 0.9211, 0.0007, 0.6019], ["Ti", 0.8907, 0.4117, 0.7123], ["O", 0.1623, 0.1073, 0.6207], ["Ti", 0.334, 0.8294, 0.5296], ["Ti", 0.0414, 0.6319, 0.9206], ["O", 0.2535, 0.022, 0.8327], ["O", 0.6001, 0.6012, 0.4599], ["O", 0.1065, 0.9474, 0.9485], ["Ti", 0.9488, 0.854, 0.5579], ["O", 0.7112, 0.4262, 0.541], ["O", 0.5027, 0.4032, 0.778], ["Y", 0.7121, 0.7086, 0.8085], ["Y", 0.5674, 0.2205, 0.9065], ["Ti", 0.4246, 0.9144, 0.9256], ["O", 0.7553, 0.956, 0.9349], ["O", 0.9597, 0.7092, 0.5274], ["Ti", 0.4615, 0.4889, 0.7285], ["O", 0.675, 0.1693, 0.7731], ["O", 0.7313, 0.5035, 0.9444], ["O", 0.583, 0.6837, 0.6098], ["O", 0.1237, 0.6226, 0.9714], ["Y", 0.2064, 0.8124, 0.8446], ["Ti", 0.3476, 0.0067, 0.7896], ["O", 0.5634, 0.8071, 0.9114], ["O", 0.6654, 0.938, 0.6162], ["Ti", 0.267, 0.2057, 0.9412]]}, "definitions": "The barrier for holes is the channel's valence edge less the insulator's, and that for electrons is the insulator's conduction edge less the channel's. By our own rule, the glass's valence edge passes over one filled level for every 20 anions, which in oxides usually puts it 0.2 to 0.7 eV under the highest, and with nitrogen can put it further. Its conduction edge passes over up to as many empty levels that are spread over fewer than ten atoms.", "run_times": ["r²SCAN and HSE06 on the channel's crystal in our DFT code (8 atoms): 85 s on 16 vCPUs (Intel Xeon).", "melt, quench and vibrations of the glass with PET-MAD, 6 runs (116 atoms): 1,840 to 1,941 s each on 4 vCPUs (AMD EPYC).", "r²SCAN relaxation of the glass in our DFT code, 6 runs (116 atoms): 172 to 366 s each on 16 vCPUs (AMD EPYC).", "levels of the glass in our DFT code, once with HSE06 and twice with dielectric-dependent PBE0, 6 runs (116 atoms): 298 to 775 s each on 16 vCPUs (AMD EPYC, Intel Xeon).", "melt and quench of the insulator on the channel with PET-MAD, 10 runs (245 atoms): 1,156 to 2,192 s each on 16 vCPUs (AMD EPYC).", "r²SCAN relaxation of the stack in our DFT code, 10 runs (245 atoms): 227 to 629 s each on 16 vCPUs (AMD EPYC, Intel Xeon)."]}